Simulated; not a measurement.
{"series": "Zr adatoms on TiN(111), with different endings", "what_changes": "the surface's ending", "about": "These values are gathered from the members' own records, and the series may have further members that aren't given here. A pair of members is compared in the methods that have both. The methods disagree on it if two put it in opposite orders, each by more than any stated margin, and it's otherwise too close to tell if one is within that margin. Signs are counted likewise. A percentage is null where the mean size is within the margin. Agreement between methods doesn't show that they're right.", "quantities": [{"quantity": "adsorption energy, in eV", "methods_and_checks": ["Plane-wave PAW in the DFT code. Sites and paths were searched on a learned potential that was corrected to each member's first method, and were converged in every semilocal one, while any hybrid's values are single points. An adsorption energy is from the clean slab and the free atom, and is negative where the atom binds. Against 26 measured adsorption energies of metal atoms, nearly all on metals, r²SCAN+rVV10's median error is 26% (0.53 eV; always guessing the measured median gives 15%), and it binds too strongly in 21. That misses our mark of 10%."], "members": [{"member": "TiN(111), with a full layer of F in the places of the next N", "note": "Its own record lists a doubt, and the adatom is only metastable on the surface. A rearranged structure has an adsorption energy of -3.87 eV in r²SCAN+rVV10.", "r²SCAN+rVV10": -3.655, "rev-vdW-DF2": -4.057, "RPBE": -0.878}, {"member": "TiN(111), with a full layer of NH in the places of the next N", "note": "Its own record lists a doubt, and the adatom is only metastable on the surface. Its lowest site has opened a bond of the surface's caps.", "r²SCAN+rVV10": -6.703, "rev-vdW-DF2": -7.219, "RPBE": -6.386}, {"member": "TiN(111), with a full layer of O in the places of the next N", "r²SCAN+rVV10": -6.079, "rev-vdW-DF2": -6.755, "RPBE": -5.816}, {"member": "bare TiN(111), ending in Ti", "note": "Its own record lists a doubt.", "rev-vdW-DF2": -5.567, "r²SCAN+rVV10": -5.428, "RPBE": -4.995}], "agreement": {"margin": 0.02, "all methods": {"on_each_member's_sign": {"agree": 4, "disagree": 0}, "on_each_pair's_order": {"agree": 6, "disagree": 0}}, "rev-vdW-DF2 against r²SCAN+rVV10": {"on_each_member's_sign": {"agree": 4, "disagree": 0}, "on_each_pair's_order": {"agree": 6, "disagree": 0}, "mean_difference": -0.433, "mean_absolute_difference_as_percent_of_the_mean_size": 7.9, "mean_absolute_difference_in_changes_between_members_as_percent_of_their_mean_size": 17.6}, "RPBE against r²SCAN+rVV10": {"on_each_member's_sign": {"agree": 4, "disagree": 0}, "on_each_pair's_order": {"agree": 6, "disagree": 0}, "mean_difference": 0.947, "mean_absolute_difference_as_percent_of_the_mean_size": 17.3, "mean_absolute_difference_in_changes_between_members_as_percent_of_their_mean_size": 78.2}}}, {"quantity": "barrier for hopping, in the easiest direction, in eV", "methods_and_checks": ["Plane-wave PAW in the DFT code. Sites and paths were searched on a learned potential that was corrected to each member's first method, and were converged in every semilocal one, while any hybrid's values are single points. A barrier for hopping is the highest saddle on the lowest route that was found from the adatom's lowest site to a copy of it, less that site's energy. On flat faces, mostly of metals, r²SCAN+rVV10's barriers have a median error of 26% against 87 measurements, which misses our mark of 20%. Only 9 of them weren't on metals."], "members": [{"member": "TiN(111), with a full layer of NH in the places of the next N", "note": "Its own record lists a doubt, and the adatom is only metastable on the surface. Its lowest site has opened a bond of the surface's caps.", "r²SCAN+rVV10": 1.344, "rev-vdW-DF2": 1.309, "RPBE": 1.28}, {"member": "TiN(111), with a full layer of O in the places of the next N", "r²SCAN+rVV10": 1.156, "rev-vdW-DF2": 1.143, "RPBE": 1.108}, {"member": "bare TiN(111), ending in Ti", "note": "Its own record lists a doubt.", "r²SCAN+rVV10": 0.139, "RPBE": 0.125}], "agreement": {"margin": 0.02, "all methods": {"on_each_member's_sign": {"agree": 3, "disagree": 0}, "on_each_pair's_order": {"agree": 3, "disagree": 0}}, "RPBE against r²SCAN+rVV10": {"on_each_member's_sign": {"agree": 3, "disagree": 0}, "on_each_pair's_order": {"agree": 3, "disagree": 0}, "mean_difference": -0.042, "mean_absolute_difference_as_percent_of_the_mean_size": 4.8, "mean_absolute_difference_in_changes_between_members_as_percent_of_their_mean_size": 4.1}, "rev-vdW-DF2 against r²SCAN+rVV10": {"on_each_member's_sign": {"agree": 2, "disagree": 0}, "on_each_pair's_order": {"agree": 1, "disagree": 0}, "mean_difference": -0.024, "mean_absolute_difference_as_percent_of_the_mean_size": 1.9, "mean_absolute_difference_in_changes_between_members_as_percent_of_their_mean_size": 11.7}}}]}